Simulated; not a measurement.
{"formula": "CsMnCl3", "space_group": "Pm-3m", "property": "infrared spectrum", "method": {"name": "r²SCAN+U+rVV10 (U = 1.7 eV on Mn), from the harmonic vibrations at Γ and the Born charges, with those charges from Berry phases, and with the electronic permittivity in HSE06", "program": "dft", "known_error": "In our tests of r²SCAN on 200 measured infrared and Raman lines of 41 crystals, half of the frequencies were within 1.6% and nine in ten within 7%, soft ones worst, but no intensity was compared with a measurement; none of those tests was on a magnet."}, "notes": ["In our tests HSE06's electronic permittivity was 5% below the measured one in MnO, and 7 to 25% below PBEsol+U's in four oxides.", "By symmetry, the optical modes are 3T1u, seen in infrared spectra alone; and T2u, seen in neither.", "Only a few kinds of bond are examined in naming a mode's motion, so it may also stretch others.", "The lines are at their harmonic, transverse frequencies. Stability away from Γ wasn't calculated. Intensities are areas, averaged over directions and for a mole of the formula as it's written. A relative one has the largest as 100, and is null where symmetry forbids the line. Only the main shares of the kinetic energy are given.", "The remaining notes are on the crystal's structure and ground state.", "In our tests on five chlorides and bromides, the gap in r²SCAN with a U was up to 1.5 eV too narrow.", "r²SCAN+U+rVV10 can choose the wrong magnetic order, or give one to a crystal that really has none."], "values": {"infrared_active_lines": 3, "strongest_line_cm-1": 117, "its_intensity_km_per_mol": 518, "total_intensity_km_per_mol": 917, "highest_polar_longitudinal_frequency_cm-1": 276, "lines": [{"frequency_cm-1": 75, "symmetry": "T1u", "relative_intensity": 0, "raman_active": false, "kinetic_energy": "Cs 48%, Mn 37%"}, {"frequency_cm-1": 112, "symmetry": "T2u", "relative_intensity": null, "raman_active": false, "kinetic_energy": "Cl 100%"}, {"frequency_cm-1": 117, "symmetry": "T1u", "relative_intensity": 100, "raman_active": false, "kinetic_energy": "Cl 62%, Mn 31%"}, {"frequency_cm-1": 228, "symmetry": "T1u", "relative_intensity": 77, "raman_active": false, "kinetic_energy": "Cl 87%", "motion": "stretches Mn–Cl"}]}, "structure": {"cell": {"a": 5.093}, "sites": [["Cs", "1a", 0, 0, 0], ["Mn", "1b", 0.5, 0.5, 0.5], ["Cl", "3c", 0, 0.5, 0.5]], "relaxed_in": "r²SCAN+U+rVV10 (U = 1.7 eV on Mn)", "starting_structure": "a calculated one from the Materials Cloud three-dimensional crystals database, as copied in the data set Massive Atomic Diversity"}, "ground_state": {"method": "r²SCAN+U+rVV10", "program": "dft", "energy_above_hull_meV_per_atom": 0, "magnetic_order": "antiferromagnetic"}, "notes_on_the_results": {"notes": ["The Born charges, as means over directions and each element's atoms, are 1.33 for Cs, 2.62 for Mn and −1.32 for Cl. A line's dipole needn't follow from the mean Born charges, since their principal values run from −2.14 to −0.90 for Cl. A flat surface's strongest phonon polariton, at which the permittivity is −1, lies at 263 cm⁻¹, and most of its motion is that of lines of higher frequency than the one at 117 cm⁻¹."]}, "run_times": {"this_property": ["r²SCAN+U+rVV10 finite-difference Γ-point phonons with their ground state (10 atoms, 4×4×4 k-mesh, spin-polarised): 20 s on 16 vCPUs (AMD EPYC).", "r²SCAN+U+rVV10 single point with Berry-phase polarisation, 5 runs (10 atoms, 4×4×4 k-mesh, spin-polarised): 11 to 37 s each on 4 vCPUs, summing to 2.0 min.", "HSE06 single point (10 atoms, 2×2×2 k-mesh, spin-polarised): 7 s on 16 vCPUs (Intel Xeon).", "HSE06 DFPT permittivity and Born charges with their ground state (10 atoms, 2×2×2 k-mesh, further k-points of its own for the field's response, spin-polarised): 76 s on 16 vCPUs (Intel Xeon).", "Together these used 36 vCPU-minutes."]}}